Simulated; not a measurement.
{"formula": "PaZrI6", "space_group": "P-31m", "property": "magnetic ground state among collinear orders", "method": {"name": "r²SCAN+rVV10", "program": "dft", "known_error": "On compounds of Ce, Yb and the actinides in our tests, it told rightly whether a magnet has a net moment or is an antiferromagnet in 29 of 41, and gave moments to 30 of 43 that have no magnetic order. Its competing phases and elements may have used any of our builds. Put on one zero, their energies agreed within 0.13 meV per atom in nine of ten, but about one magnetic run in fifty ended in another state."}, "notes": ["The moments are spins alone, and a site's is that within a sphere whose radius is about 0.4 of its atom's shortest bond.", "The values with spin–orbit coupling rest on a further run, with no atom moved and the spins started along c. All the others leave it out.", "Few compounds of Pa have been made, so a missing competing phase is likelier than usual.", "A partly filled 5f shell has several states in r²SCAN, and a calculation can end in one that is up to 0.1 eV per atom above the lowest, with another gap and another ranking of the magnetic orders.", "The moments on protactinium are the spins alone, without the orbital moment, which opposes the spin and is usually as large or larger. The real moments on protactinium, and their order, may be quite different, or they may vanish.", "The fillings of the 5f orbitals in these states weren't compared, so some of the difference between them may not be a coupling of the spins.", "r²SCAN puts the filled 5f levels of protactinium too high and the empty ones too low, so the real gap may be much wider than r²SCAN's, as it was by 1.5 to 2 eV in our tests of three dioxides.", "With spin–orbit coupling a gap in r²SCAN+rVV10 is usually too narrow, so it needn't be nearer the real one than the gap without."], "caution": "Some of these results are doubtful; see the notes after them.", "values": {"magnetic_order": "antiferromagnetic", "kind_of_order_is_decided_in_this_method": true, "net_moment_μB_per_formula_unit": 0.0, "site_moments_μB": {"Pa": [1.28, -1.28]}, "with_spin_orbit": {"sizes_of_spin_moments_μB": {"Pa": 1.17}}, "without_it_on_the_same_k_points": {"sizes_of_spin_moments_μB": {"Pa": 1.28}}, "list_of_orders": [{"order": "the ground state's order (spins opposed in all of the Pa–Pa pairs at 6.92 Å and 2/3 at 7.41 Å)", "energy_meV_per_magnetic_atom": -127}, {"order": "spins opposed in none of the Pa–Pa pairs at 6.92 Å and 2/3 at 7.41 Å", "energy_meV_per_magnetic_atom": -97}, {"order": "spins opposed in all of the Pa–Pa pairs at 6.92 Å and none at 7.41 Å", "energy_meV_per_magnetic_atom": -28}, {"order": "parallel spins", "energy_meV_per_magnetic_atom": 0}]}, "structure": {"cell": {"a": 7.405, "c": 6.937}, "sites": [["Pa", "1a", 0, 0, 0], ["Zr", "1b", 0, 0, 0.5], ["I", "6k", 0.3313, 0, 0.2668]], "relaxed_in": "r²SCAN+rVV10", "starting_structure": "a calculated one from the Alexandria database"}, "ground_state": {"method": "r²SCAN+rVV10", "program": "dft", "energy_above_hull_meV_per_atom": 0}, "notes_on_the_results": {"notes": ["By their coarse meshes of k-points, the list's energies can be several meV off.", "The crystal's relaxation began in space group C2/m with 8 atoms in the primitive cell, and ended within 0.03 Å of the higher symmetry of space group P-31m.", "Spins are opposed in all of the Pa–Pa pairs at 6.94 Å and in 2/3 at 7.40 Å. The spins form alternating (101) layers, 4.7 Å apart.", "This is the lowest state found from ten collinear starts. The list's distances and energies, per Pa, are from rougher runs with fewer k-points, on the structure relaxed from parallel spins. With the two compared states relaxed and with the full k-points, this state lies 32 meV per Pa below parallel spins. The list leaves out the state without moments, which lies at +431.", "The list's differences are far larger than the final runs', so its states probably have other fillings of the orbitals, and those differences aren't couplings of the spins."]}}